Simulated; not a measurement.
{"formula": "Ni2Fe3Sb(PO4)6", "space_group": "R3", "property": "magnetic ground state among collinear orders", "method": {"name": "r²SCAN+U (U = 2.4 eV on Ni and 2.5 eV on Fe)", "program": "dft", "known_error": "On oxides and halides with a U in our tests, it told rightly whether a magnet has a net moment or is an antiferromagnet in 158 of 184, missed measured ordered moments by 0.3 μB on average, and gave an order to 10 of 11 that really have none. Its competing phases and elements may have used any of our builds. Put on one zero, their energies agreed within 0.13 meV per atom in nine of ten, but about one magnetic run in fifty ended in another state."}, "notes": ["The moments are spins alone, and a site's is that within a sphere whose radius is about 0.4 of its atom's shortest bond.", "A label such as Ni1 counts that element's sites, in the structure's order.", "The values with spin–orbit coupling rest on a further run, with no atom moved and the spins started along c. All the others leave it out.", "In our tests on oxides, the gap in r²SCAN with a U missed measured ones by 0.5 eV on average, and was about as often too wide as too narrow."], "caution": "Some of these results are doubtful; see the notes after them.", "structure": {"cell": {"a": 8.567, "c": 20.5}, "sites": [["Ni", "3a", 0, 0, -0.0011], ["Ni", "3a", 0, 0, 0.4936], ["Fe", "3a", 0, 0, 0.1384], ["Fe", "3a", 0, 0, 0.3498], ["Fe", "3a", 0, 0, 0.6368], ["Sb", "3a", 0, 0, 0.8512], ["P", "9b", 0.0037, 0.7077, 0.243], ["P", "9b", 0.0366, 0.3674, 0.4089], ["O", "9b", 0.0035, 0.1989, 0.8059], ["O", "9b", 0.0008, 0.8013, 0.3048], ["O", "9b", 0.0142, 0.1803, 0.4199], ["O", "9b", 0.0142, 0.8367, 0.9178], ["O", "9b", 0.1413, 0.6782, 0.8485], ["O", "9b", 0.1462, 0.4655, 0.3501], ["O", "9b", 0.1654, 0.6788, 0.2345], ["O", "9b", 0.1688, 0.4824, 0.7354]], "relaxed_in": "r²SCAN+U (U = 2.4 eV on Ni and 2.5 eV on Fe)", "starting_structure": "a calculated one from the Materials Project"}, "values": {"magnetic_order": "ferrimagnetic", "kind_of_order_is_decided_in_this_method": false, "net_moment_μB_per_formula_unit": 1.0, "magnetisation_T": 0.027, "site_moments_μB": {"Ni1": -1.75, "Ni2": -1.76, "Fe1": -4.0, "Fe2": 4.03, "Fe3": 4.01, "O2": 0.08, "O3": 0.03, "O5": -0.08, "O6": 0.07, "O7": 0.03, "O8": -0.07}, "with_spin_orbit": {"sizes_of_spin_moments_μB": {"Ni": 1.76, "Fe": 4.02}, "net_spin_moment_μB_per_formula_unit": 1.0}, "without_it_on_the_same_k_points": {"sizes_of_spin_moments_μB": {"Ni": 1.76, "Fe": 4.02}, "net_spin_moment_μB_per_formula_unit": 1.0}, "list_of_orders": [{"order": "the ground state's order (spins opposed in none of the Fe1–Ni1 pairs at 2.86 Å, all of the Fe3–Ni2 pairs at 2.94 Å, all of the Fe2–Ni2 pairs at 2.95 Å, all of the Fe1–Fe2 pairs at 4.33 Å and all of the Fe2–Ni1 pairs at 4.96 Å)", "energy_meV_per_magnetic_atom": -10.1}, {"order": "spins opposed in none of the Fe1–Ni1 pairs at 2.86 Å, none of the Fe3–Ni2 pairs at 2.94 Å, none of the Fe2–Ni2 pairs at 2.95 Å, all of the Fe1–Fe2 pairs at 4.33 Å and none of the Fe2–Ni1 pairs at 4.96 Å", "energy_meV_per_magnetic_atom": -9.6}, {"order": "spins opposed in none of the Fe1–Ni1 pairs at 2.86 Å, none of the Fe3–Ni2 pairs at 2.94 Å, none of the Fe2–Ni2 pairs at 2.95 Å, all of the Fe1–Fe2 pairs at 4.33 Å and all of the Fe2–Ni1 pairs at 4.96 Å", "energy_meV_per_magnetic_atom": -9.4}, {"order": "spins opposed in all of the Fe1–Ni1 pairs at 2.86 Å, all of the Fe3–Ni2 pairs at 2.94 Å, all of the Fe2–Ni2 pairs at 2.95 Å, all of the Fe1–Fe2 pairs at 4.33 Å and none of the Fe2–Ni1 pairs at 4.96 Å", "energy_meV_per_magnetic_atom": -8.5}, {"order": "Fe opposed to Ni (spins opposed in all of the Fe1–Ni1 pairs at 2.86 Å, all of the Fe3–Ni2 pairs at 2.94 Å, all of the Fe2–Ni2 pairs at 2.95 Å, none of the Fe1–Fe2 pairs at 4.33 Å and all of the Fe2–Ni1 pairs at 4.96 Å)", "energy_meV_per_magnetic_atom": -1.1}, {"order": "parallel spins", "energy_meV_per_magnetic_atom": 0}]}, "ground_state": {"method": "r²SCAN+U", "program": "dft", "energy_above_hull_meV_per_atom": 22}, "notes_on_the_results": {"notes": ["By their coarse meshes of k-points, the list's energies can be several meV off.", "The magnetic order is undecided, since the lowest states are too close to rank with confidence. One of them has opposed spins and no net moment, and the values are for another. Spins are parallel out to 2.86 Å, and opposed in all of the Fe3–Ni2 pairs at 2.94 Å and in all of the Fe2–Ni2 pairs at 2.95 Å.", "This is the lowest state found from 40 collinear starts. The list's distances and energies, per Ni or Fe atom, are from rougher runs with fewer k-points, on the structure relaxed from parallel spins. With the full k-points, and relaxed only where that promised a gain, this state lies 10.1 meV per Ni or Fe atom below parallel spins. Relaxing this order promised next to no gain, so its structure is the one to which the parallel start relaxed. The list leaves out further states, from −8.0 up."]}}